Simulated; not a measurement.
{"property": "XPS core-level shifts at a defect", "host": "β-Ga₂O₃", "formula": "Ga2O3", "space_group": "C2/m", "defect": "Ni on a site of Ga", "symbol": "Ni_Ga(+1)", "charge": 1, "series": ["Core-level shifts of the host's atoms around a guest on a site of Ga in β-Ga₂O₃"], "method": "Every value is calculated by DFT, and not measured, in the plane-wave PAW program VASP 6.6.1. The cell has 170 sites, on a lattice from r²SCAN in our DFT code, with one mean-value k-point, a cutoff of 410 eV, a finer grid for the density than usual and the PAW files Ga_d_GW, Ni and O. The start is the lowest state of this charge in an earlier search of many sites, shapes and spins, in r²SCAN and HSE06. Its relaxation is in the meta-GGA r²SCAN, as a closed shell. That state's bonds, charges and core levels are used to choose at most three atoms, within 5.5 Å of the defect. On that structure, r²SCAN, the screened hybrid HSE06 and the GGA PBEsol give each one's binding energy as the difference of two total energies (ΔSCF), without and with a whole core hole. Its electron leaves the cell, the valence electrons relax, and the atoms and the other core electrons are held. The hole has no spin, and there is no spin–orbit coupling. Such an energy holds a constant of the PAW file, so only its shift is given, from a reference in the same supercell. Our own code aligns each cell with the perfect one by its far atoms' core levels, and takes out the potential of a charged defect's images, as Kumagai and Oba's point charges (Phys. Rev. B 89, 195205) in the crystal's calculated static permittivity. Bader charges are from critic2, with the smooth valence density summed in the whole density's basins, so they can differ from all-electron ones. The warm-ups start from neutral atoms' density, which in a charged cell draws a harmless warning from VASP's mixer (BRMIX).", "definitions": "A positive shift is to a higher binding energy. It's that between two peaks of one sample, with one Fermi level, in the limit of few defects. A defect that moves the Fermi level also moves all the peaks together, which isn't counted. A charged defect's own potential is counted, with no screening by free carriers or by a nearby defect of the other sign. The initial-state part is from the Kohn–Sham core level in the ground state, and the screening part is the rest, which is negative where the electrons screen the hole better than at the reference. The final state is the one that an SCF with a closed shell reached, and there are no satellites, widths or intensities. Few atoms lie beside a dilute defect, so a shift doesn't show that its peak could be seen. A small v is a vacancy.", "lab_check": "This method missed its lab check, whose mark was a mean miss of 25%. On 36 shifts of a host's atom with one or two known bonds changed, r²SCAN's mean miss was 0.63 eV, or 56% of the measured shifts' mean size (59% in HSE06 and 52% in PBEsol). Of the 34 that were measured at 0.3 eV or more, it gave 33 the right sign and 1 almost no shift, but it gave the smaller shift of Si–H in silicon the wrong sign. All are lines of O, C, Si, Ge or As, so no metal's line was checked, and none was measured at a lone defect in a bulk crystal. They are of the same bond at a surface, at an interface or in a film, where its strain, screening and charge differ. Our shift was too large in 13 of the 14 where our defect was charged (mostly O–H), and too small in 15 of the 22 where it was neutral. On 6 shifts between two forms of a guest, mostly in heavily doped or implanted samples, r²SCAN's mean miss was 2.55 eV (89%), with every sign right. Most of that miss is from two shifts in SiO₂ between forms of opposite charge, which it made about 2.5 times too large.", "known_error": "In our tests in r²SCAN, a cell about twice as large moved 35 shifts at 16 charged defects by a mean 0.02 eV (1.5% of their mean size) and at most 0.08, and 12 shifts at 6 neutral ones by a mean 0.04 eV (6%) and at most 0.15, at a deep defect in silicon. A cutoff of 600 eV with harder PAW files for the light elements moved 20 shifts by a mean 0.01 eV (0.7%). Like atoms' core levels in the perfect cells differ by up to 0.04 eV, and mostly by under 0.01, so a shift of under 0.1 eV means little. Searching 47 defects again, with three times the random moves, found a state that was over 0.1 eV lower at 5 of their 154 stable charges (3%), all in oxides.", "notes": ["Ni's own line isn't given, as this defect is the reference for Ni's other forms in this crystal."], "lines": [{"line": "O 1s", "atom": "O4", "which": "the O whose bonds the defect changes most, or one of several such, which is on or near a site of its own, 1.9 Å from the nearest part of the defect", "neighbours_in_r²SCAN": "2 Ga at 1.88 to 1.99 Å and 1 Ni at 1.89 Å", "Bader_charge_in_r²SCAN_e": -1.11, "against": "the line of O on the same kind of site in the perfect crystal", "note": "With the hole the lowest empty level lies only 0.18 eV in r²SCAN and 0.12 eV in PBEsol above the highest filled one, at this k-point, and the far atoms feel only part of the charge that they do of a hole in the perfect crystal (67% in r²SCAN and 63% in PBEsol). So some charge may have fallen towards that hole, or another final state may lie close by, and this shift is less sure.", "shift_eV": {"r²SCAN": 0.41, "HSE06": 0.53, "PBEsol": 0.37}, "shift_from_the_mean_line_of_all_its_sites_eV": {"r²SCAN": 0.19, "HSE06": 0.3, "PBEsol": 0.15}, "agreement_between_methods": "The three methods agree on the sign. They span 0.16 eV, or 37% of their mean size.", "parts_in_r²SCAN_eV": {"initial_state": 1.12, "screening": -0.71}, "alignment_and_images_included_in_r²SCAN_eV": 0.28, "reference_sites_in_r²SCAN": [{"share": 0.33, "neighbours": "4 Ga at 1.87 to 2.08 Å", "Bader_charge_e": -1.31, "shift_from_the_mean_eV": 0.1}, {"share": 0.33, "neighbours": "3 Ga at 1.84 to 1.94 Å", "Bader_charge_e": -1.3, "shift_from_the_mean_eV": 0.12}, {"is_this_atom's": true, "share": 0.33, "neighbours": "3 Ga at 1.84 to 1.94 Å", "Bader_charge_e": -1.3, "shift_from_the_mean_eV": -0.22}]}, {"line": "Ga 2p", "atom": "Ga8", "which": "of the Ga at and around the defect, the one with the largest initial-state shift, which is on or near a site of its own, 3.1 Å from the nearest part of the defect", "neighbours_in_r²SCAN": "6 O at 1.92 to 2.11 Å", "Bader_charge_in_r²SCAN_e": 1.99, "against": "the line of Ga on the same kind of site in the perfect crystal", "shift_eV": {"r²SCAN": 0.38, "HSE06": 0.42, "PBEsol": 0.35}, "shift_from_the_mean_line_of_all_its_sites_eV": {"r²SCAN": 0.34, "HSE06": 0.37, "PBEsol": 0.28}, "agreement_between_methods": "The three methods agree on the sign. They span 0.07 eV, or 18% of their mean size.", "parts_in_r²SCAN_eV": {"initial_state": 0.45, "screening": -0.07}, "alignment_and_images_included_in_r²SCAN_eV": 0.27, "reference_sites_in_r²SCAN": [{"share": 0.5, "neighbours": "4 O at 1.84 to 1.87 Å", "Bader_charge_e": 1.91, "shift_from_the_mean_eV": 0.04}, {"is_this_atom's": true, "share": 0.5, "neighbours": "6 O at 1.94 to 2.08 Å", "Bader_charge_e": 2.0, "shift_from_the_mean_eV": -0.04}]}], "structure_in_r²SCAN": {"shape": "One Ni lies on a 6-fold site of Ga, with 6 O at 1.88 to 1.94 Å. The site of Ga that holds Ni is of kind 2 of 2, which has 6 O at 1.94 to 2.07 Å in the perfect crystal.", "largest_force_eV_per_Å": 0.03, "triplet_above_the_closed_shell_at_this_structure_and_k_point_eV": 1.15, "nearest_and_most_shifted_atoms": {"columns": "atom, x, y and z (Å from the defect's middle), Bader charge (e), and initial-state shift (eV; Ga 2p and O 1s) from its own site in the perfect crystal, or for one of the defect's own atoms from its reference", "rows": ["Ni1 0.000 0.000 0.000 +1.50 –", "O2 -1.832 0.001 -0.407 -1.15 +0.90", "O3 0.339 1.435 -1.186 -1.11 +1.11", "O4 0.341 -1.433 -1.188 -1.11 +1.12", "O5 1.811 0.001 0.554 -1.14 +1.11", "O6 -0.179 -1.443 1.278 -1.16 +1.07", "O7 -0.180 1.442 1.282 -1.16 +1.07", "Ga8 -0.001 3.050 -0.077 +1.99 +0.45", "Ga9 -0.001 -3.050 -0.084 +1.99 +0.45", "Ga10 1.730 -1.528 2.014 +1.99 +0.43", "Ga11 1.731 1.531 2.018 +1.99 +0.44", "Ga12 3.201 -0.003 -0.744 +1.91 +0.39", "Ga13 -2.876 -1.520 -0.697 +1.91 +0.39", "Ga14 -2.877 1.523 -0.696 +1.91 +0.40", "Ga15 -0.114 -1.492 -3.007 +1.91 +0.45", "Ga16 -0.115 1.495 -3.007 +1.91 +0.45"]}, "primitive_cell_Å": ["0.0000 3.0398 0.0000", "-1.3888 0.0000 5.6410", "6.1283 -1.5199 0.0022"], "supercell_matrix": [[-2, -2, -1], [-4, 1, 0], [1, -1, -2]], "nearest_image_Å": 12.6}, "run_times": ["r²SCAN relaxation in VASP, with core levels and a triplet's single point (170 atoms): 3,367 s on 16 vCPUs (AMD EPYC).", "r²SCAN relaxation of the perfect cell in VASP, with core levels (170 atoms): 1,010 s on 16 vCPUs (AMD EPYC).", "r²SCAN single point in VASP, and its Bader charges in critic2, 2 runs (170 atoms): 501 to 614 s each on 16 vCPUs (AMD EPYC).", "r²SCAN single points without a core hole and with each, in VASP, from a semilocal warm-up, 3 runs (170 atoms): 1,488 to 2,322 s each on 16 vCPUs (AMD EPYC, Intel Xeon).", "HSE06 single point without a core hole, in VASP, from a semilocal warm-up, 2 runs (170 atoms): 2,408 to 3,287 s each on 16 vCPUs (AMD EPYC).", "HSE06 single point with a core hole, in VASP, from a semilocal warm-up, 7 runs (170 atoms): 2,048 to 11,089 s each on 16 vCPUs (AMD EPYC, Intel Xeon).", "PBEsol single points without a core hole and with each, in VASP, from a semilocal warm-up, 3 runs (170 atoms): 679 to 1,970 s each on 16 vCPUs (AMD EPYC).", "PBEsol single point without a core hole, in VASP, from a semilocal warm-up (170 atoms): 371 s on 16 vCPUs (AMD EPYC)."]}